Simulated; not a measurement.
{"formula": "Sc2CrRu3", "space_group": "P6_3/mmc", "property": "altermagnetism and spin splitting", "method": {"name": "r²SCAN", "program": "dft", "known_error": "Its classing of a given order agreed with a second analysis for all 137 antiferromagnets in our tests, and r²SCAN overstated the largest splitting by 40% in the one metal that we set against photoemission (Yang et al., arXiv:2405.12575)."}, "notes": ["In the calculated order, spins are opposed in all of the Cr–Cr pairs at 4.08 Å and in none at 5.22 Å. The real crystal's pattern can be another.", "The remaining notes are on the crystal's structure and ground state.", "r²SCAN puts the magnetic metals Cr, Fe and Co too low in energy beside many of their compounds, so one that has been made can seem unstable, most of all where that element is among its competing phases.", "r²SCAN can give a metal moments that are too large, or that the real one lacks, and can choose the wrong order."], "values": {"is_altermagnet": true, "largest_spin_moment_within_a_sphere_μB": 2.38, "wave_type": "g", "mean_splitting_in_the_top_1_eV_of_filled_states_eV": 0.032, "mean_splitting_in_the_bottom_1_eV_of_empty_states_eV": 0.027, "largest_splitting_in_those_filled_states_eV": 0.227, "largest_spin_polarisation_of_a_current_percent": 0, "is_clearly_below_other_sorts_of_order": null, "best_other_order_less_best_altermagnet_meV_per_magnetic_atom": 48}, "structure": {"cell": {"a": 5.219, "c": 8.15}, "sites": [["Sc", "4f", "1/3", "2/3", 0.0663], ["Cr", "2a", 0, 0, 0], ["Ru", "6h", 0.8281, 0.6562, 0.25]], "relaxed_in": "r²SCAN", "starting_structure": "a calculated one from the Alexandria database"}, "ground_state": {"method": "r²SCAN", "program": "dft", "energy_above_hull_meV_per_atom": 50, "magnetic_order": "antiferromagnetic"}, "notes_on_the_results": {"notes": ["It is an altermagnet, of g-wave type. No translation or inversion takes one spin's atoms to the other's, but a sixfold screw rotation does. So the two spins' bands are split, with a sign that changes across four surfaces through Γ. Of the orders that were searched, the best that isn't an altermagnet lies 48 meV per Cr higher. That compares the best order of each sort on the structure and k-points of the search's rougher runs, and so leaves out what each gains by relaxing. An order that alternates from cell to cell is no altermagnet. For each of the 3 distinct ways to double the cell, the one that is most like this order was also run, with no atom moved from this order's own relaxed structure. The lowest of those, which alternates across the (001) planes, lies 66 meV per Cr higher. The energy that is given for the best other order counts the lowest of the doubled cells too.", "The splittings leave out spin–orbit coupling, and are between each band and the same band of the other spin at its k-point. A mean splitting is over a mesh of 1,009 k-points that is skewed to keep off the planes where symmetry allows no splitting. The largest splitting found in the top 1 eV of the filled states is 0.23 eV, between −0.73 and −0.50 eV from the Fermi level, at a point near k = (0.31, 0, 0.37). Bands are paired in order of energy, which understates a splitting where they cross. By its symmetry, a current is unpolarised in every direction. Here k is in the reciprocal axes of the conventional cell."]}, "run_times": {"this_property": ["r²SCAN single point with band energies (12 atoms, 600 k-points, bands at 504 k-points, spin-polarised): 66 s on 16 vCPUs (AMD EPYC).", "r²SCAN single point (12 atoms, 288 k-points, spin-polarised): 66 s on 4 vCPUs (AMD EPYC).", "r²SCAN single point, 3 runs (24 atoms, 144 k-points, spin-polarised): 32 to 59 s each on 16 vCPUs (AMD EPYC), summing to 2.1 min.", "Together these used 55 vCPU-minutes."]}}